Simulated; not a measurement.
{"formula": "CsLiSO4", "space_group": "Pnma", "property": "relaxed structure and ground state", "method": {"name": "PBE", "program": "dft", "in_general": "The crystal is relaxed with density functional theory in a plane-wave PAW code, using PBE, a GGA functional, with spin. DFT starts from a learned potential's guess (PET-MAD or PET-OMat) where that lies near the starting structure, and from the starting structure too where the guess goes far. A few collinear magnetic orders are tried wherever a moment survives, and the relaxation keeps the starting symmetry unless such an order lowers it. All this is at 0 K, for perfectly ordered crystals, without zero-point energy, spin–orbit coupling, a Hubbard U or long-range dispersion forces."}, "values": {"volume_Å3_per_atom": 17.14, "density_g_per_cm3": 3.26, "formation_energy_eV_per_atom": -1.893, "band_gap_eV": 5.15, "least_direct_gap_eV": 5.15, "magnetic_order": "none"}, "structure": {"cell": {"a": 8.961, "b": 5.526, "c": 9.693}, "sites": [["Cs", "4c", 0.0082, 0.25, 0.2086], ["Li", "4c", 0.3292, 0.25, 0.9122], ["S", "4c", 0.2102, 0.25, 0.5777], ["O", "4c", 0.0448, 0.25, 0.591], ["O", "4c", 0.2806, 0.25, 0.7172], ["O", "8d", 0.2391, 0.5296, 0.0004]], "relaxed_in": "PBE", "starting_structure": "a measured one from the Crystallography Open Database", "before_relaxation": {"space_group": "Pnma", "cell": {"a": 8.82, "b": 5.456, "c": 9.456}, "sites": [["Cs", "4c", 0.0015, 0.25, 0.2157], ["Li", "4c", 0.331, 0.25, 0.916], ["S", "4c", 0.204, 0.25, 0.5831], ["O", "4c", 0.0412, 0.25, 0.594], ["O", "4c", 0.2632, 0.25, 0.726], ["O", "8d", 0.2391, 0.5325, 0.0101]]}}, "measured": ["Measured at an unlisted temperature: a = 8.820 Å, b = 5.456 Å and c = 9.456 Å (Doklady Akademii Nauk SSSR 247, 1384, 1979; COD 1530212). The relaxed volume is 5.5% larger. In the measured cell, the relaxed fractional coordinates put every atom within 0.18 Å of its measured place."], "notes_on_the_results": {"notes": ["Relaxed CsLiSO₄: space group Pnma, 28 atoms in the primitive cell, 17.14 Å³ per atom, 3.26 g/cm³", "Neighbours: Cs has 13 O at 3.24 to 3.85 Å and 2 Li at 3.69 Å [2 more O at 4.02 Å]. Li has 4 O (1 at 1.93 and 3 at 1.94 Å) [LiO₄ tetrahedron, angles 102 to 115°]. S has 4 O (2 at 1.49 and 2 at 1.50 Å). O1 has 1 S at 1.49 Å, 1 Li at 1.93 Å and 3 Cs (2 at 3.41 and 1 at 3.72 Å). O2 has 1 S at 1.49 Å, 1 Li at 1.94 Å and 4 Cs (2 at 3.35 and 2 at 3.85 Å). O3 has 1 S at 1.50 Å, 1 Li at 1.94 Å and 2 Cs at 3.24 and 3.28 Å. The shortest Cs–S distance is 3.85 Å.", "DFT ends in this structure both from the starting structure and from a learned potential's guess.", "Formation energy: −1.893 eV per atom, from bcc Cs (space group Im-3m), bcc Li (space group Im-3m), orthorhombic S₈ (space group Fddd) and O₂ molecules.", "Magnetism: no moments survive from a start with parallel spins.", "Band gap (PBE): 5.15 eV, direct, at Γ."]}, "run_times": {"this_calculation": ["The learned potential PET-MAD, first guess at the structure, which DFT may not use (28 atoms): 19 s on 4 vCPUs (Intel Xeon).", "PBE single point, 3 runs (28 atoms): from 10 s (90 k-points) to 41 s (24 k-points, spin-polarised) on 4 vCPUs, summing to 74 s.", "PBE relaxation, 3 runs (28 atoms): from 40 s (24 k-points, 7 steps) to 93 s (24 k-points, 16 steps) on 4 vCPUs (AMD EPYC), summing to 3.0 min.", "PBE single point with band energies (28 atoms, 24 k-points, bands at 57 k-points): 15 s on 16 vCPUs (Intel Xeon).", "PBE single point with band energies (28 atoms, 24 k-points, bands at 4 k-points): 8 s on 4 vCPUs (AMD EPYC).", "Together these used 23 vCPU-minutes."]}}